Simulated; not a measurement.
{"formula": "FeCu5Ga2", "space_group": "P4/mmm", "property": "orbital make-up of the electronic states", "method": {"name": "r²SCAN, with Löwdin's projections of the states", "program": "our DFT code", "known_error": "In our tests on 61 crystals, our DFT code and VASP agreed within 0.05 eV on a centre and 1 point on a share nine times in ten, but another choice of orbitals often changes a share by 10 to 60% of itself, and typically moves a centre by 0.1 eV, or by 0.3 for an early metal's d and 0.7 for a metal's p."}, "notes": ["Our DFT code projects the states on free atoms' orbitals, made orthogonal by Löwdin's method, and our own script averages over energy, so counts and shares are approximate.", "A shell's centre is the mean energy of the middle 80% of its filled states, over all its element's atoms, and its marks are the means around their 10% and 90% points. Its count includes its share of the bonds, so a formally empty shell has one too.", "Energies are from the Fermi level, and states are counted down to −12 eV, or −17 for Ga 4s and Ga 4p. A shell may have gaps between its marks, so its centre is a mean and needn't be a level. Weight in a distant band can pull a mark far out, and the centre too.", "Densities of states are of both spins, and are converged to about 5%, except beside narrow peaks and in dips. Those at the Fermi level are averaged over about 0.1 eV, so beside a steep edge they take in its tail.", "The rest of the states lies in shells that aren't named, such as most elements' outer s, or in no orbital, as between the atoms. Most metals' empty p shells aren't projected on, so their neighbours' counts and shares take in part of that weight.", "The remaining notes are on the crystal's structure and ground state.", "r²SCAN puts the magnetic metals Cr, Fe and Co too low in energy beside many of their compounds, so one that has been made can seem unstable, most of all where that element is among its competing phases.", "r²SCAN can give a metal moments that are too large, or that the real one lacks, and can choose the wrong order."], "caution": "The crystal's structure or ground state is in some doubt; see the notes after the results.", "values": {"filled_shells": {"Fe 3d": {"electrons_per_atom": 6.8, "centre_eV": -2.67, "lower_mark_eV": -4.7, "upper_mark_eV": -0.5}, "Cu 3d": {"electrons_per_atom": 9.7, "centre_eV": -3.41, "lower_mark_eV": -4.7, "upper_mark_eV": -2.2}, "Ga 4s": {"electrons_per_atom": 1.3, "centre_eV": -7.41, "lower_mark_eV": -9.9, "upper_mark_eV": -1.8}, "Ga 4p": {"electrons_per_atom": 2.9, "centre_eV": -3.94, "lower_mark_eV": -7.3, "upper_mark_eV": -0.7}}, "states_at_the_fermi_level_per_eV_per_atom": 0.37, "mean_states_per_eV_per_atom_in_ranges_from_the_fermi_level": {"−1.5 to 0 eV": 0.5, "−0.3 to 0 eV": 0.41, "0 to 0.3 eV": 0.28, "0 to 1.5 eV": 0.34}, "shares_at_the_fermi_level_percent": {"Fe 3d": 44, "Ga 4p": 20, "Cu 3d": 17, "Ga 4s": 4, "the rest": 15}, "states_at_the_fermi_level_per_eV_per_atom_of_its_element": {"Fe 3d": 1.3, "Cu 3d": 0.097, "Ga 4s": 0.055, "Ga 4p": 0.3}}, "structure": {"cell": {"a": 3.721, "c": 7.065}, "sites": [["Fe", "1a", 0, 0, 0], ["Cu", "1d", 0.5, 0.5, 0.5], ["Cu", "4i", 0, 0.5, 0.2523], ["Ga", "1b", 0, 0, 0.5], ["Ga", "1c", 0.5, 0.5, 0]], "relaxed_in": "r²SCAN", "starting_structure": "a calculated one from the Open Quantum Materials Database"}, "ground_state": {"method": "r²SCAN", "program": "our DFT code", "energy_above_hull_meV_per_atom": 66, "magnetic_order": "ferromagnetic"}, "notes_on_the_results": {"notes": ["Within 1.5 eV of the Fermi level the density of states, per eV and atom and averaged over about 0.1 eV, is highest (0.61) at −0.70 eV. Within 1.5 eV of the Fermi level it is lowest (0.24) at +0.25 eV.", "The remaining notes are on the crystal's structure and ground state.", "The crystal's relaxation moved far from the starting structure."]}, "run_times": {"this_property": ["Our DFT code, r²SCAN single point with density of states (8 atoms, 500 k-points, 3,240-point k-mesh for the density of states, spin-polarised): 65 s on 16 vCPUs (Intel Xeon)."]}}